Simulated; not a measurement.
{"series": "Cu(dmap)2* → Cu(CH3N(CH3)CH2C(CH3)O)(dmap)* + H* (dmap is 1-dimethylamino-2-propoxide, C5H12NO) on θ-CuAl₂(001)", "what_changes": "the layer that covers the face", "about": "These values are gathered from the members' own records, and the series may have further members that aren't given here. A pair of members is compared in the methods that have both. The methods disagree on it if two put it in opposite orders, each by more than any stated margin, and it's otherwise too close to tell if one is within that margin. Signs are counted likewise. A percentage is null where the mean size is within the margin. Agreement between methods doesn't show that they're right.", "quantities": [{"quantity": "the top above the free molecule, in eV", "methods_and_checks": ["Plane-wave PAW DFT. rev-vdW-DF2 made the structures and vibrations, from starts that learned potentials proposed, and r²SCAN+rVV10, optB88-vdW and RPBE are single points on those structures. optB88-vdW is close kin to rev-vdW-DF2, so their agreement shows little. RPBE has no dispersion, so it binds large fragments too weakly, to the slab and to each other. A star marks what is adsorbed. Energies are electronic, with no zero-point energy unless they say so. PET-MAD ran with D3 dispersion. A covered cell keeps its whole layer, and no barrier to getting through that is counted. Against 15 barriers of small molecules on Ru, Rh, Ir and NiAl, derived from measurements (three are those of functionals that match molecular beams, one of them RPBE), the mean absolute error was 0.41 eV (46% of the mean size) in rev-vdW-DF2, 0.50 (55%) in r²SCAN+rVV10, 0.35 (39%) in optB88-vdW and 0.16 (18%) in RPBE. On average rev-vdW-DF2 put the 7 from the gas 0.56 eV (77%) too low, the 5 splittings on the surface 0.29 eV (31%) too low and the 3 recombinations 0.28 eV (22%) too high. In rev-vdW-DF2, 29 differences between them of over 0.2 eV (0.87 on average) were 58% off, and 86% had the right sign. So rev-vdW-DF2 missed our pass mark (0.2 eV and 25%, with differences under 50% off and 85% right in sign). RPBE met it. Trends between faces are barely tested. No measured case had a halogen, a precursor or a large ligand, or was on Mo or a silicide. That check is of clean faces. Among spectators only two values were checked, water's binding among O on Ru and CO's barrier to burning among O on Rh (with 0.44 of a layer, against the measured 0.5), and the mean absolute error was 0.18 eV (20% of the mean size) in rev-vdW-DF2, 0.33 (37%) in r²SCAN+rVV10, 0.18 (21%) in optB88-vdW and 0.27 (30%) in RPBE. These are too few for a pass."], "members": [{"member": "none", "rev-vdW-DF2": -3.34, "r²SCAN+rVV10": -3.24, "optB88-vdW": -3.59, "RPBE": -1.3}, {"member": "dmap*, 2 in the cell, or 1.1 a nm² (dmap is 1-dimethylamino-2-propoxide, C5H12NO)", "note": "Its own record lists doubts.", "rev-vdW-DF2": -2.75, "r²SCAN+rVV10": -2.7, "optB88-vdW": -3.17, "RPBE": -0.12}, {"member": "dmap*, 3 in the cell, or 1.6 a nm² (dmap is 1-dimethylamino-2-propoxide, C5H12NO)", "note": "Its own record lists doubts. ", "rev-vdW-DF2": -2.12, "r²SCAN+rVV10": -1.96, "optB88-vdW": -2.63, "RPBE": 0.28}, {"member": "C2H5*, 5 in the cell, or 2.7 a nm²", "note": "Its own record lists doubts.", "rev-vdW-DF2": -3.2, "r²SCAN+rVV10": -3.17, "optB88-vdW": -3.58, "RPBE": -0.14}, {"member": "CH3CH(CH2)CH3*, 5 in the cell, or 2.7 a nm² (CH3CH(CH2)CH3 is isobutyl, C4H9)", "note": "Its own record lists doubts.", "rev-vdW-DF2": -2.76, "r²SCAN+rVV10": -3.03, "optB88-vdW": -3.23, "RPBE": 1.37}, {"member": "CH3*, 7 in the cell, or 3.8 a nm²", "note": "Its own record lists doubts. ", "rev-vdW-DF2": -2.88, "r²SCAN+rVV10": -3.01, "optB88-vdW": -3.18, "RPBE": 0.13}, {"member": "C2H5*, 10 in the cell, or 5.5 a nm²", "note": "Its own record lists doubts. ", "rev-vdW-DF2": 1.17, "r²SCAN+rVV10": 0.69, "optB88-vdW": 0.93, "RPBE": 5.23}, {"member": "CH3*, 10 in the cell, or 5.5 a nm²", "note": "Its own record lists doubts. ", "rev-vdW-DF2": -1.71, "r²SCAN+rVV10": -1.93, "optB88-vdW": -2.04, "RPBE": 1.49}, {"member": "Al*, 29 in the cell, or 15.9 a nm²", "note": "Its own record lists doubts.", "rev-vdW-DF2": -2.83, "r²SCAN+rVV10": -2.79, "optB88-vdW": -3.1, "RPBE": -1.09}, {"member": "H*, 30 in the cell, or 16.4 a nm²", "note": "Its own record lists doubts. ", "rev-vdW-DF2": -1.64, "r²SCAN+rVV10": -2.31, "optB88-vdW": -1.76, "RPBE": 1.43}, {"member": "Cu*, 40 in the cell, or 21.9 a nm²", "note": "Its own record lists doubts. ", "rev-vdW-DF2": -2.91, "r²SCAN+rVV10": -3.44, "optB88-vdW": -3.07, "RPBE": -0.61}], "agreement": {"margin": 0.05, "all methods but RPBE": {"on_each_member's_sign": {"agree": 11, "disagree": 0}, "on_each_pair's_order": {"agree": 39, "disagree": 9, "too_close_to_tell": 7}}, "all methods": {"on_each_member's_sign": {"agree": 6, "disagree": 5}, "on_each_pair's_order": {"agree": 36, "disagree": 15, "too_close_to_tell": 4}}, "r²SCAN+rVV10 against rev-vdW-DF2": {"on_each_member's_sign": {"agree": 11, "disagree": 0}, "on_each_pair's_order": {"agree": 45, "disagree": 5, "too_close_to_tell": 5}, "mean_difference": -0.175, "mean_absolute_difference_as_percent_of_the_mean_size": 9.8, "mean_absolute_difference_in_changes_between_members_as_percent_of_their_mean_size": 26.9}, "optB88-vdW against rev-vdW-DF2": {"on_each_member's_sign": {"agree": 11, "disagree": 0}, "on_each_pair's_order": {"agree": 44, "disagree": 4, "too_close_to_tell": 7}, "mean_difference": -0.314, "mean_absolute_difference_as_percent_of_the_mean_size": 12.6, "mean_absolute_difference_in_changes_between_members_as_percent_of_their_mean_size": 11.9}, "RPBE against rev-vdW-DF2": {"on_each_member's_sign": {"agree": 6, "disagree": 5}, "on_each_pair's_order": {"agree": 45, "disagree": 6, "too_close_to_tell": 4}, "mean_difference": 2.88, "mean_absolute_difference_as_percent_of_the_mean_size": 115.9, "mean_absolute_difference_in_changes_between_members_as_percent_of_their_mean_size": 72.1}}}]}